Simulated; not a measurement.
{"formula": "CrPd2Pt8", "space_group": "C2/m", "property": "magnetic moments under pressure", "method": {"name": "r²SCAN, from cells of slightly less and more volume with the shape and atoms relaxed, at 0 K", "program": "dft", "known_error": "In our tests of r²SCAN on three strongly magnetic metals, the net moment's fall with pressure was within 12% of the measured one in two of them, but three times too small in YFe₂, and in 29 crystals whose d ln m/d ln V was 1 or more, another meta-GGA found no magnetic order in half, and typically differed by a factor of two in the rest."}, "notes": ["The values leave out spin–orbit coupling.", "The remaining notes are on the crystal's structure and ground state.", "r²SCAN puts the magnetic metals Cr, Fe and Co too low in energy beside many of their compounds, so one that has been made can seem unstable, most of all where that element is among its competing phases.", "r²SCAN can give a metal moments that are too large, or that the real one lacks, and can choose the wrong order."], "structure": {"cell": {"a": 14.177, "b": 3.893, "c": 6.222, "beta": 105.56}, "sites": [["Cr", "2a", 0, 0, 0], ["Pd", "4i", 0.2752, 0, 0.3671], ["Pt", "4i", 0.0892, 0, 0.4378], ["Pt", "4i", 0.1801, 0, 0.9107], ["Pt", "4i", 0.368, 0, 0.8277], ["Pt", "4i", 0.4541, 0, 0.2745]], "relaxed_in": "r²SCAN", "starting_structure": "a calculated one from the Alexandria database"}, "values": {"log_moment_slope_with_log_volume": 0.78, "hydrostatic_bulk_modulus_GPa": 239}, "ground_state": {"method": "r²SCAN", "program": "dft", "energy_above_hull_meV_per_atom": 9, "magnetic_order": "antiferromagnetic"}, "notes_on_the_results": {"notes": ["With 2% less and more volume (steps of 0.02 in ln V), and the shape and atoms relaxed, in the same magnetic order, the pressure changes by +5.05 and −4.51 GPa, which is a bulk modulus of 239 GPa. Each 1% of volume changes a by 0.36%, b by 0.29% and c by 0.35%, and the angles too.", "The integral of the spin density's size, which is 0.36 μB per atom, changes by −1.62% when squeezed and by +1.49% when stretched, so d ln m/d ln V is 0.78."]}, "run_times": {"this_property": ["r²SCAN relaxation in a fixed cell, 9 runs (22 atoms, 300 k-points, spin-polarised): from 37 s (2 steps) to 2.4 min (3 steps) on 16 vCPUs, summing to 13 min."]}}